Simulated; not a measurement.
{"formula": "MgSn4", "space_group": "I4/mmm", "property": "orbital make-up of the electronic states", "method": {"name": "r²SCAN, with Löwdin's projections of the states", "program": "our DFT code", "known_error": "In our tests on 61 crystals, our DFT code and VASP agreed within 0.05 eV on a centre and 1 point on a share nine times in ten, but another choice of orbitals often changes a share by 10 to 60% of itself, and typically moves a centre by 0.1 eV, or by 0.3 for an early metal's d and 0.7 for a metal's p."}, "notes": ["Our DFT code projects the states on free atoms' orbitals, made orthogonal by Löwdin's method, and our own script averages over energy, so counts and shares are approximate.", "A shell's centre is the mean energy of the middle 80% of its filled states, over all its element's atoms, and its marks are the means around their 10% and 90% points. Its count includes its share of the bonds, so a formally empty shell has one too.", "Energies are from the Fermi level, and states are counted down to −17 eV. A shell may have gaps between its marks, so its centre is a mean and needn't be a level. Weight in a distant band can pull a mark far out, and the centre too.", "Densities of states are of both spins, and are converged to about 5%, except beside narrow peaks and in dips. Those at the Fermi level are averaged over about 0.1 eV, so beside a steep edge they take in its tail.", "The rest of the states lies in shells that aren't named, such as most elements' outer s, or in no orbital, as between the atoms. Most metals' empty p shells aren't projected on, so their neighbours' counts and shares take in part of that weight.", "These states are calculated without spin–orbit coupling, which would split Sn 5p.", "The remaining notes are on the crystal's structure and ground state.", "r²SCAN puts grey tin, the reference for Sn, about 0.1 eV per atom too far below white tin, the metal (against the real difference in Mehl et al., arXiv:2010.07168). So a metal's formation energy can be about 0.1 eV too high for each Sn atom, as our fit to measured intermetallics also finds, with a wide scatter. That changes its energy above the hull only where elemental Sn is a competing phase."], "structure": {"cell": {"a": 7.088, "c": 5.828}, "sites": [["Mg", "2a", 0, 0, 0], ["Sn", "8h", 0.2955, 0.2955, 0]], "relaxed_in": "r²SCAN", "starting_structure": "a calculated one from the Alexandria database"}, "values": {"filled_shells": {"Sn 5s": {"electrons_per_atom": 1.5, "centre_eV": -7.21, "lower_mark_eV": -9.9, "upper_mark_eV": -3.0}, "Sn 5p": {"electrons_per_atom": 2.8, "centre_eV": -2.81, "lower_mark_eV": -7.4, "upper_mark_eV": -0.7}}, "states_at_the_fermi_level_per_eV_per_atom": 0.22, "mean_states_per_eV_per_atom_in_ranges_from_the_fermi_level": {"−1.5 to 0 eV": 0.47, "−0.3 to 0 eV": 0.26, "0 to 0.3 eV": 0.22, "0 to 1.5 eV": 0.37}, "shares_at_the_fermi_level_percent": {"Sn 5p": 77, "Sn 5s": 15, "the rest": 8}, "states_at_the_fermi_level_per_eV_per_atom_of_its_element": {"Sn 5s": 0.04, "Sn 5p": 0.21}}, "ground_state": {"method": "r²SCAN", "program": "our DFT code", "energy_above_hull_meV_per_atom": 131, "magnetic_order": "none"}, "notes_on_the_results": {"notes": ["Within 1.5 eV of the Fermi level the density of states, per eV and atom and averaged over about 0.1 eV, is highest (0.68) at the lower end of that range. Within 1.5 eV of the Fermi level it is lowest (0.21) at +0.05 eV."]}, "run_times": {"this_property": ["Our DFT code, r²SCAN single point with density of states (5 atoms, 8×8×8 k-mesh, 15×15×15 k-mesh for the density of states): 10 s on 16 vCPUs (AMD EPYC)."]}}